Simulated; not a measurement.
{"formula": "ZnV2O4", "space_group": "I4_1/a", "property": "lattice thermal conductivity", "of": {"temperature_K": 300}, "method": {"name": "the phonons' Boltzmann equation with three-phonon, four-phonon and isotope scattering but none by spins, and wave-like tunnelling between branches, on forces from r²SCAN+U", "program": "The DFT code, phono3py 4.13 and FourPhonon 1.3, with our own scripts for the force constants", "known_error": "In our test of r²SCAN near 300 K on 44 crystals that are bonded in three dimensions, it lay typically 13% above single crystals' measured values and 50% above polycrystals', and one in ten was off by a factor of 2. None of those was a metal or a magnet, or held hydrogen."}, "notes": ["The crystal is taken as perfectly ordered, and any mixing of its elements on one kind of site, as in a solid solution, would usually lower the conductivity, and greatly if their masses differ widely.", "The conductivity is a mean over directions, for the perfect lattice as it is at 0 K, whether or not that survives to this temperature.", "The force constants were fitted to the forces in 50 randomly displaced supercells, with Born charges found by perturbation theory with PBEsol+U, on the crystal as relaxed in that.", "The strongest bonds set the cubic forces' share, which says little of a loosely held atom.", "The carriers' medians are weighted by the heat that each mode carries, and that of the free path needn't be the product of the other two. These medians follow whichever modes still carry the heat, so more scattering can raise them.", "Branches are counted from the lowest at each wavevector.", "The phonons' mesh has 490 wavevectors, and a listed mode's share of the heat is that of all its equivalent wavevectors together. The modes nearest Γ also stand for the longer waves that the mesh misses, so their shares, and those of the lowest frequencies, depend on the mesh.", "Tunnelling between branches is in the conductivity, and is left out of the shares of the heat and of the medians. Tunnelling isn't calculated again for any figure in grains, with one isotope or without four-phonon scattering.", "The grains' walls are taken to scatter every phonon.", "The heat capacity and the diffusivity too are the vibrations' alone.", "Wavevectors q are in the reciprocal axes of the conventional cell.", "The remaining notes are on the crystal's structure and ground state.", "In our tests on oxides, the gap in r²SCAN with a U missed measured ones by 0.5 eV on average, and was about as often too wide as too narrow.", "r²SCAN+U can choose the wrong magnetic order, or give one to a crystal that really has none.", "With a U, an order of the d orbitals can distort a crystal far more than it really does."], "structure": {"origin_choice": 2, "cell": {"a": 5.976, "c": 8.332}, "sites": [["Zn", "4a", 0, 0.25, 0.125], ["V", "8d", 0, 0, 0.5], ["O", "16f", 0.0077, 0.0194, 0.7397]], "relaxed_in": "r²SCAN+U (U = 1 eV on V)", "starting_structure": "a measured one from the Crystallography Open Database"}, "values": {"conductivity_W_per_m_K": 27, "conductivity_by_axis_W_per_m_K": {"a": 26, "b": 26, "c": 28}, "isotopically_pure_conductivity_W_per_m_K": 27, "conductivity_in_100_nm_grains_W_per_m_K": 11, "lattice_thermal_diffusivity_mm2_per_s": 9.2, "isochoric_heat_capacity_MJ_per_m3_K": 2.93, "heat_carriers": {"median_free_path_nm": 160, "median_speed_km_per_s": 3.6, "median_lifetime_ps": 38, "percent_of_heat_capacity_that_carries_half_the_heat": 0.6}, "frequency_below_which_heat_is_carried_cm-1": {"50%": 70, "90%": 200}, "percent_of_heat_by_frequency_cm-1": {"0 to 50": 27, "50 to 75": 24, "75 to 100": 19, "100 to 125": 11, "125 to 150": 5, "150 to 175": 1, "175 to 200": 2, "200 to 225": 4, "225 to 250": 2, "over 250": 4}, "percent_of_heat_by_branch": {"1": 27, "2": 35, "3": 24, "4": 1, "5": 0, "6": 0, "7 to 42": 12}, "modes_that_carry_the_most_heat": [{"branch": 3, "at": "q = (1/7, 0, 0)", "equivalent_wavevectors": 4, "frequency_cm-1": 58, "speed_km_per_s": 7.1, "lifetime_ps": 68, "percent_of_heat": 5.5}, {"branch": 2, "at": "q = (1/7, 0, 0)", "equivalent_wavevectors": 4, "frequency_cm-1": 32, "speed_km_per_s": 4.0, "lifetime_ps": 210, "percent_of_heat": 5.4}, {"branch": 3, "at": "q = (1/7, 0, 1/5)", "equivalent_wavevectors": 8, "frequency_cm-1": 84, "speed_km_per_s": 7.1, "lifetime_ps": 39, "percent_of_heat": 5.3}, {"branch": 2, "at": "q = (1/7, 0, 1/5)", "equivalent_wavevectors": 8, "frequency_cm-1": 43, "speed_km_per_s": 3.7, "lifetime_ps": 100, "percent_of_heat": 3.9}, {"branch": 1, "at": "q = (1/7, 0, 1/5)", "equivalent_wavevectors": 8, "frequency_cm-1": 38, "speed_km_per_s": 3.4, "lifetime_ps": 95, "percent_of_heat": 3.0}, {"branch": 1, "at": "q = (1/7, 0, 0)", "equivalent_wavevectors": 4, "frequency_cm-1": 28, "speed_km_per_s": 3.5, "lifetime_ps": 160, "percent_of_heat": 3.0}, {"branch": 1, "at": "q = (0, 0, 1/5)", "equivalent_wavevectors": 2, "frequency_cm-1": 33, "speed_km_per_s": 4.0, "lifetime_ps": 230, "percent_of_heat": 2.9}, {"branch": 2, "at": "q = (0, 0, 1/5)", "equivalent_wavevectors": 2, "frequency_cm-1": 33, "speed_km_per_s": 4.0, "lifetime_ps": 230, "percent_of_heat": 2.9}], "heat_capacity_weighted_anharmonic_linewidth_percent_of_frequency": 0.89, "cubic_forces_at_classical_thermal_displacements_percent_of_harmonic": 17, "four_phonon_percent_of_heat_carrying_phonons_scattering": 4, "tunnelling_percent_of_conductivity": 1}, "ground_state": {"method": "r²SCAN+U", "program": "dft", "energy_above_hull_meV_per_atom": 0, "magnetic_order": "antiferromagnetic"}, "notes_on_the_results": {"notes": ["The forces are those of its antiferromagnetic order at 0 K. Its spins or orbitals then have less symmetry than the crystal, so the fit averages the force constants over their domains, and misses the harmonic forces by 2.9%. Heat that the spins carry is left out, and so is their scattering of phonons. In our test at 300 K, MnF₂, MnO and MnTe, and NiO and Fe₂O₃ with a U, came out at 0.7 to 1.4 times their measured conductivities, but Cr₂O₃ at 3.4 times.", "The conductivity would be 4% higher without four-phonon scattering, and unchanged in the relaxation-time approximation.", "Our own correction for the longest sound waves, which phono3py's mesh samples poorly, gives 18% of the conductivity.", "A separate calculation of its harmonic spectrum, by frozen waves, found no imaginary mode at its own wavevectors.", "The remaining notes are on the crystal's structure and ground state.", "The crystal's relaxation began in space group Fd-3m with 14 atoms in the primitive cell, and didn't keep that symmetry."]}, "run_times": {"this_property": ["Drawing of randomly displaced supercells: 2 s on 4 vCPUs (AMD EPYC).", "r²SCAN+U single point, 49 runs (spin-polarised): from 3.0 min (112 atoms, 4 k-points) to 96 min (140 atoms, 12 k-points) on 16 vCPUs, summing to 11 h.", "r²SCAN+U single point, 5 runs (spin-polarised): from 20 min (140 atoms, 6 k-points) to 65 min (140 atoms, 2×2×2 k-mesh) on 32 vCPUs, summing to 2.6 h.", "r²SCAN+U single point, with its SCF unconverged, 3 runs (spin-polarised): from 15 min (112 atoms, 6 k-points) to 44 min (140 atoms, 2×2×2 k-mesh) on 16 vCPUs, summing to 99 min.", "PBEsol+U single point, 2 runs (28 atoms, 36 k-points, spin-polarised): 35 to 84 s each on 4 vCPUs.", "PBEsol+U search for the lowest filling of the orbitals (28 atoms, 8 k-points, spin-polarised, light settings): 3.9 min on 4 vCPUs (Intel Xeon).", "PBEsol+U relaxation, 2 runs (28 atoms, spin-polarised): 61 s (150 k-points, 2 steps) and 1.8 min (36 k-points, 7 steps) on 16 vCPUs.", "PBEsol+U single point with band energies, 3 runs (28 atoms, 150 k-points, spin-polarised): from 30 s (bands at 10 k-points) to 54 s (bands at 54 k-points) on 16 vCPUs (AMD EPYC), summing to 1.9 min.", "PBEsol+U DFPT permittivity and Born charges with their ground state (28 atoms, 72 k-points, 96-point k-mesh for the field's response in a reduced basis, spin-polarised): 7.4 min on 16 vCPUs (AMD EPYC).", "phono3py and FourPhonon, phonon Boltzmann transport with three-phonon scattering and randomly sampled four-phonon processes, after a fit of force constants to given forces (14 atoms, 490 three-phonon q-points): 4.3 min on 16 vCPUs (Intel Xeon).", "Together these used 285 vCPU-hours."]}}